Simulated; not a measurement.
{"formula": "Pr3Pd6Sb5", "space_group": "Pmmn", "property": "vacancy", "of": {"defect": "Pd vacancy", "site": ["Pd", "2b", 0.25, 0.75, 0.4802], "charge": 0}, "method": {"name": "r²SCAN supercell, relaxed in a fixed cell", "program": "our DFT code", "known_error": "In 25 pure metals the vacancy's energy was 0.3 eV from the measured one on average and up to 1.1 eV off; no alloy or metallic compound was checked, and of magnetic compounds only two oxides, whose O vacancies were 0.3 and 0.9 eV too high."}, "notes": ["It is in a supercell of 84 atoms that repeats every 10.3 Å.", "The 4f electrons of Pr are held in the core, so their moments are left out, and their number can't change beside a vacancy.", "In the compound the chemical potential of Pd is at most its element's, and wherever it is lower, the vacancy costs less by as much.", "An element's sites are numbered in the order in which the structure lists them.", "The values leave out spin–orbit coupling.", "The remaining notes are on the crystal's structure and ground state.", "Pr is calculated as trivalent, with its 4f electrons held in the core, so their moment and levels are left out. Its PAW file is pslibrary's, regenerated with an added f projector that was set by agreement with VASP.", "The ground state's values with spin–orbit coupling are our DFT code's without it, plus the changes that VASP finds in r²SCAN, since our DFT code can't add it with our PAW files that hold 4f electrons in the core."], "values": {"formation_energy_with_its_atom_put_in_its_element_eV": 0.85, "the_same_with_no_atom_moved_eV": 0.95, "element_as": "fcc Pd (space group Fm-3m, ferromagnetic in r²SCAN, unlike the real metal; the moments lower that metal by about 10 meV per Pd atom)", "change_of_net_moment_without_4f_moments_muB": 0.0}, "structure": {"origin_choice": 2, "cell": {"a": 4.463, "b": 13.489, "c": 10.262}, "sites": [["Pr", "2a", 0.25, 0.25, 0.2434], ["Pr", "4e", 0.25, 0.5774, 0.2468], ["Pd", "2b", 0.25, 0.75, 0.0117], ["Pd", "2b", 0.25, 0.75, 0.4802], ["Pd", "4e", 0.25, 0.0867, 0.9943], ["Pd", "4e", 0.25, 0.5681, 0.6064], ["Sb", "2a", 0.25, 0.25, 0.8402], ["Sb", "4e", 0.25, 0.1225, 0.5207], ["Sb", "4e", 0.25, 0.586, 0.8614]], "relaxed_in": "r²SCAN", "starting_structure": "a calculated one from the Materials Project"}, "ground_state": {"method": "r²SCAN", "program": "our DFT code", "energy_above_hull_meV_per_atom": 0, "magnetic_order_without_4f_moments": "none"}, "notes_on_the_results": {"notes": ["Of the sites that DFT relaxed, the cheapest is Pd2.", "Relaxing moves the nearest atoms: 2 Pd by 0.16 Å inwards; 4 Sb by 0.04 Å outwards.", "A learned potential (PET-OMat) gave DFT its first guesses, and found no other low minimum by pushing the atoms around this vacancy. Also relaxed: Pd1, 0.04 eV higher (its largest move is Sb's 0.13 Å); Pd3, 0.10 eV higher (its largest move is Sb's 0.13 Å); Pd4, 0.12 eV higher (its largest move is Sb's 0.18 Å). Part of that comparison is only on the relaxation's coarser k-points."]}, "run_times": {"this_property": ["The learned potential PET-OMat, relaxations of a supercell with a vacancy (83 atoms, 4 defect positions): 65 s on 16 vCPUs (AMD EPYC).", "Our DFT code, r²SCAN relaxation in a fixed cell, 5 runs (12 k-points): from 71 s (84 atoms, 4 steps) to 2.1 min (83 atoms, 5 steps) on 16 vCPUs (AMD EPYC), summing to 8.1 min.", "Our DFT code, r²SCAN single point, 16 runs: from 37 s (28 atoms, 216 k-points) to 5.5 min (83 atoms, 72 k-points) on 16 vCPUs, summing to 38 min.", "Our DFT code, r²SCAN single point (28 atoms, 36 k-points): 34 s on 4 vCPUs (AMD EPYC).", "Together these used 13 vCPU-hours.", "Its runs, timed or not, include those on the perfect crystal, but not any shared ones behind its element's energy."]}}